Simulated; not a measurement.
{"formula": "CrP2O8", "space_group": "C2/c", "property": "lattice thermal conductivity", "of": {"temperature_K": 300}, "method": {"name": "the phonons' Boltzmann equation with three-phonon, four-phonon and isotope scattering but none by spins, and wave-like tunnelling between branches, on forces from r²SCAN", "program": "The DFT code, phono3py 4.13 and FourPhonon 1.3, with our own scripts for the force constants", "known_error": "In our test of r²SCAN near 300 K on 44 crystals that are bonded in three dimensions, it lay typically 13% above single crystals' measured values and 50% above polycrystals', and one in ten was off by a factor of 2. None of those was a metal or a magnet, or held hydrogen."}, "notes": ["The crystal is taken as perfectly ordered, and any mixing of its elements on one kind of site, as in a solid solution, would usually lower the conductivity, and greatly if their masses differ widely.", "The conductivity is a mean over directions, for the perfect lattice as it is at 0 K, whether or not that survives to this temperature.", "The force constants were fitted to the forces in 70 randomly displaced supercells, without the long-range forces of Born charges, for which the crystal's gap in r²SCAN is too narrow.", "The forces are those of the ferromagnetic state that was calculated, at 0 K. Heat that the spins carry is left out, and so is their scattering of phonons. That scattering would lower the lattice's part, above all where the spins are disordered. In our test at 300 K, MnF₂, MnO and MnTe, and NiO and Fe₂O₃ with a U, came out at 0.7 to 1.4 times their measured conductivities, but Cr₂O₃ at 3.4 times.", "The strongest bonds set the cubic forces' share, which says little of a loosely held atom.", "The carriers' medians are weighted by the heat that each mode carries, and that of the free path needn't be the product of the other two. These medians follow whichever modes still carry the heat, so more scattering can raise them.", "The carriers' speed along a direction is only its part that way, and the figures that name no direction are of the mean.", "Branches are counted from the lowest at each wavevector.", "The phonons' mesh has 270 wavevectors, and a listed mode's share of the heat is that of all its equivalent wavevectors together. The modes nearest Γ also stand for the longer waves that the mesh misses, so their shares, and those of the lowest frequencies, depend on the mesh. The four-phonon rates are sampled at random, so the lifetime and share of a mode that is scattered mostly that way can be far off.", "Tunnelling between branches is in the conductivity, and is left out of the shares of the heat and of the medians.", "An element's sites are numbered in the order in which the structure lists them.", "The heat capacity and the diffusivity too are the vibrations' alone.", "Wavevectors q are in the reciprocal axes of the conventional cell.", "The remaining notes are on the crystal's structure and ground state.", "r²SCAN can choose the wrong magnetic order, or give one to a crystal that really has none."], "caution": "The crystal's structure or ground state is in some doubt; see the notes after the results.", "structure": {"cell": {"a": 8.979, "b": 4.853, "c": 13.502, "beta": 106.74}, "sites": [["Cr", "4a", 0, 0, 0], ["P", "8f", 0.1267, 0.4645, 0.3896], ["O", "8f", 0.0302, 0.2052, 0.39], ["O", "8f", 0.0868, 0.3114, 0.9551], ["O", "8f", 0.0854, 0.4318, 0.7707], ["O", "8f", 0.2028, 0.0998, 0.5876]], "relaxed_in": "r²SCAN", "starting_structure": "a calculated one from the Alexandria database"}, "values": {"conductivity_W_per_m_K": 6.2, "conductivity_by_axis_W_per_m_K": {"a": 8.8, "b": 5.7, "c": 3.8}, "principal_conductivities_W_per_m_K": [3.7, 5.7, 9.1], "isotopically_pure_conductivity_W_per_m_K": 6.2, "conductivity_in_100_nm_grains_W_per_m_K": 4.9, "conductivity_by_axis_within_one_100_nm_grain_W_per_m_K": {"a": 6.9, "b": 4.7, "c": 2.9}, "frequency_below_which_heat_is_carried_in_100_nm_grains_cm-1": {"50%": 106, "90%": 290}, "percent_of_heat_by_the_lowest_three_branches_in_100_nm_grains": 37, "lattice_thermal_diffusivity_mm2_per_s": 3.0, "isochoric_heat_capacity_MJ_per_m3_K": 2.05, "heat_carriers": {"median_free_path_nm": 19, "median_speed_km_per_s": 3.3, "median_lifetime_ps": 5.0, "percent_of_heat_capacity_that_carries_half_the_heat": 2.3}, "heat_carriers_along_the_best_direction": {"median_speed_km_per_s": 3.1, "median_lifetime_ps": 5.3, "percent_of_heat_capacity_that_carries_half_the_heat": 1.3}, "heat_carriers_along_the_worst_direction": {"median_speed_km_per_s": 2.1, "median_lifetime_ps": 6.9, "percent_of_heat_capacity_that_carries_half_the_heat": 0.6}, "frequency_below_which_heat_is_carried_cm-1": {"50%": 89, "90%": 257}, "percent_of_heat_by_frequency_cm-1": {"0 to 50": 19, "50 to 100": 37, "100 to 150": 17, "150 to 200": 10, "200 to 250": 7, "250 to 300": 3, "300 to 350": 3, "over 350": 4}, "percent_of_heat_by_branch": {"1": 12, "2": 17, "3": 14, "4": 11, "5": 12, "6": 5, "7 to 66": 28}, "modes_that_carry_the_most_heat": [{"branch": 5, "at": "q = (0, 0, 1/3)", "equivalent_wavevectors": 2, "frequency_cm-1": 53, "speed_km_per_s": 6.4, "lifetime_ps": 17, "percent_of_heat": 2.7}, {"branch": 2, "at": "q = (1/5, 0, 0)", "equivalent_wavevectors": 2, "frequency_cm-1": 30, "speed_km_per_s": 4.1, "lifetime_ps": 37, "percent_of_heat": 2.0}, {"branch": 2, "at": "q = (1/5, 1/9, −1/3)", "equivalent_wavevectors": 4, "frequency_cm-1": 45, "speed_km_per_s": 4.1, "lifetime_ps": 20, "percent_of_heat": 2.0}, {"branch": 3, "at": "q = (1/5, 0, 0)", "equivalent_wavevectors": 2, "frequency_cm-1": 60, "speed_km_per_s": 6.9, "lifetime_ps": 12, "percent_of_heat": 1.8}, {"branch": 2, "at": "q = (1/5, 1/9, 0)", "equivalent_wavevectors": 4, "frequency_cm-1": 49, "speed_km_per_s": 4.2, "lifetime_ps": 15, "percent_of_heat": 1.6}, {"branch": 4, "at": "q = (0, 1/9, 1/3)", "equivalent_wavevectors": 4, "frequency_cm-1": 57, "speed_km_per_s": 4.9, "lifetime_ps": 10.0, "percent_of_heat": 1.5}, {"branch": 3, "at": "q = (1/5, 1/9, 0)", "equivalent_wavevectors": 4, "frequency_cm-1": 63, "speed_km_per_s": 5.6, "lifetime_ps": 7.8, "percent_of_heat": 1.4}, {"branch": 2, "at": "q = (0, 0, 1/3)", "equivalent_wavevectors": 2, "frequency_cm-1": 26, "speed_km_per_s": 2.7, "lifetime_ps": 48, "percent_of_heat": 1.4}], "heat_capacity_weighted_anharmonic_linewidth_percent_of_frequency": 1.5, "cubic_forces_at_classical_thermal_displacements_percent_of_harmonic": 14, "four_phonon_percent_of_heat_carrying_phonons_scattering": 18, "tunnelling_percent_of_conductivity": 7}, "ground_state": {"method": "r²SCAN", "program": "dft", "energy_above_hull_meV_per_atom": 139, "magnetic_order": "ferromagnetic", "kind_of_order_is_decided_in_this_method": false}, "notes_on_the_results": {"notes": ["The direction of the lowest principal value lies 4° from c.", "The conductivity would be 24% higher without four-phonon scattering, and 1% lower in the relaxation-time approximation.", "Our own correction for the longest sound waves, which phono3py's mesh samples poorly, gives 10% of the conductivity.", "The grains' walls are taken to scatter every phonon. The conductivity in grains includes 0.42 W/(m K) of tunnelling, which was calculated again with the walls' scattering added to the modes' widths. The values by axis within one grain include tunnelling.", "Tunnelling isn't calculated again for the mean values without four-phonon scattering and with one isotope of each element, but is held at 0.41 W/(m K).", "By the fitted force constants, the lowest optical mode at Γ is 51 cm⁻¹, moving the atoms mostly along b, with 49% of its kinetic energy on O (18% on O4 and 15% on O2), 26% on P and 25% on Cr; and the lowest mode of the waves that double the cell, at q = (0, 0, 1/2), is 35 cm⁻¹, with 54% of its kinetic energy on O (16% on O4 and 13% on O2), 24% on P and 21% on Cr. Under 40 cm⁻¹ the fit can be off by tens of cm⁻¹, and can hide a weak instability. A mode can be low because its atoms are heavy, so these shares needn't show which atom is held most loosely.", "A separate calculation of its harmonic spectrum, by frozen waves, found no imaginary mode at its own wavevectors.", "The remaining notes are on the crystal's structure and ground state.", "The magnetic order is undecided, since the lowest states are too close to rank with confidence.", "Without a U, the gap in r²SCAN of a compound with moments on an open d shell can be several times too narrow."]}, "run_times": {"this_property": ["Drawing of randomly displaced supercells: 3 s on 4 vCPUs (AMD EPYC).", "r²SCAN single point, 74 runs (spin-polarised): from 30 s (66 atoms, 18 k-points) to 8.2 min (110 atoms, 20 k-points) on 16 vCPUs (AMD EPYC), summing to 2.2 h.", "phono3py and FourPhonon, phonon Boltzmann transport with three-phonon scattering and randomly sampled four-phonon processes, after a fit of force constants to given forces (22 atoms, 270 three-phonon q-points): 5.7 min on 16 vCPUs (AMD EPYC).", "Together these used 37 vCPU-hours."]}}